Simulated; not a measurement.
{"formula": "In2Ga6Sn", "space_group": "P-3m1", "property": "plasma frequency and Fermi velocity", "method": {"name": "r²SCAN", "program": "The DFT code and BoltzTraP2 26.3.1", "known_error": "In our tests on 28 metals, its plasma frequencies missed the measured ones by 13% in the median and were mostly too high, most of all in the magnets Fe and FeSn, at 1.7 and 2.6 times the measured."}, "notes": ["BoltzTraP2 interpolated the bands from 2083 irreducible k-points. The sums over the Fermi surface are at 300 K, without spin–orbit coupling. The plasma frequency is Drude's, unscreened. All electrons are taken to have one mean free path λ, which isn't calculated. Correlations that make electrons heavier are left out.", "The remaining notes are on the crystal's structure and ground state.", "r²SCAN puts grey tin, the reference for Sn, about 0.1 eV per atom too far below white tin, the metal (against the real difference in Mehl et al., arXiv:2010.07168). So a metal's formation energy can be about 0.1 eV too high for each Sn atom, as our fit to measured intermetallics also finds, with a wide scatter. That changes its energy above the hull only where elemental Sn is a competing phase."], "values": {"plasma_frequency_eV": 6.55, "rms_fermi_velocity_1e5_m_per_s": 10.2, "resistivity_times_mean_free_path_1e-16_ohm_m2": 12.4, "lowest_plasma_frequency_eV": 5.98, "highest_plasma_frequency_eV": 6.82, "resistivity_times_mean_free_path_along_best_axis_1e-16_ohm_m2": 11.6, "resistivity_times_mean_free_path_along_worst_axis_1e-16_ohm_m2": 14.3}, "structure": {"cell": {"a": 6.097, "c": 6.012}, "sites": [["In", "2d", "1/3", "2/3", 0.1386], ["Ga", "6i", 0.1856, 0.8144, 0.6529], ["Sn", "1a", 0, 0, 0]], "relaxed_in": "r²SCAN", "starting_structure": "a calculated one from the Alexandria database"}, "ground_state": {"method": "r²SCAN", "program": "dft", "energy_above_hull_meV_per_atom": 110, "magnetic_order": "none"}, "notes_on_the_results": {"notes": ["The plasma frequency is 6.82 eV in the ab plane and 5.98 along c, with a root mean square of 6.55. On their own k-mesh, these sums have 0.34 states per eV and atom at the Fermi level.", "The resistivity times λ is 11.6 × 10⁻¹⁶ Ω m² in the ab plane and 14.3 along c, with a harmonic mean of 12.4."]}, "run_times": {"this_property": ["r²SCAN single point with band energies (9 atoms, 336 k-points, bands at 62 k-points): 17 s on 4 vCPUs (AMD EPYC).", "r²SCAN single point with band energies, 8 runs (9 atoms, 336 k-points): from 7 s (bands at 131 k-points) to 38 s (bands at 2,083 k-points) on 16 vCPUs (AMD EPYC), summing to 2.3 min.", "BoltzTraP2, band interpolation and Boltzmann transport, 5 runs (9 atoms, 6 bands): from 11 s (62 irreducible k-points) to 33 s (2,083 irreducible k-points) on 4 vCPUs (AMD EPYC), summing to 84 s.", "Together these used 43 vCPU-minutes."]}}